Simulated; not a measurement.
{"formula": "YPtSn2", "space_group": "P4/nmm", "property": "Mössbauer parameters", "of": {"nucleus": "119Sn"}, "method": {"name": "r²SCAN", "program": "dft", "known_error": "In our tests its isomer shifts missed 27 measured ones by 0.12 mm/s on average, and its splittings were typically a quarter off, and too large for tin(II)."}, "notes": ["The parameters are for atoms at rest. Velocities are for the γ ray of 23.87 keV. The splitting has the sign of eQVzz, for the excited level's tabulated quadrupole moment Q of −132 mb (Stone, IAEA, INDC(NDS)-0833, 2021). A site's number counts its element's sites in the structure's order.", "The isomer shift is against CaSnO₃ or SnO₂, from the density at the nucleus by a straight line that is fitted to the measured shifts of 27 sites. How well it ranks similar crystals hasn't been tested.", "Spin–orbit coupling is left out, which can move the gradients at and beside Pt and Sn. In our tests it moved some heavy elements' by next to nothing, and Bi's in Bi₂Se₃ by over half.", "The remaining notes are on the crystal's structure and ground state.", "r²SCAN puts grey tin, the reference for Sn, about 0.1 eV per atom too far below white tin, the metal (against the real difference in Mehl et al., arXiv:2010.07168). So a metal's formation energy can be about 0.1 eV too high for each Sn atom, as our fit to measured intermetallics also finds, with a wide scatter. That changes its energy above the hull only where elemental Sn is a competing phase."], "caution": "The crystal's structure or ground state is in some doubt; see the notes after the results.", "structure": {"origin_choice": 2, "cell": {"a": 4.356, "c": 9.89}, "sites": [["Y", "2c", 0.25, 0.25, 0.2558], ["Pt", "2c", 0.25, 0.25, 0.8251], ["Sn", "2a", 0.75, 0.25, 0], ["Sn", "2c", 0.25, 0.25, 0.5593]], "relaxed_in": "r²SCAN", "starting_structure": "a calculated one from the Alexandria database"}, "values": {"sites": {"Sn1": {"isomer_shift_mm_per_s": 1.72, "quadrupole_splitting_mm_per_s": 1.26, "Vzz_1e21_V_per_m2": -15.2, "asymmetry": 0, "Vzz_axis": "along c"}, "Sn2": {"isomer_shift_mm_per_s": 2.11, "quadrupole_splitting_mm_per_s": 2.31, "Vzz_1e21_V_per_m2": -27.9, "asymmetry": 0, "Vzz_axis": "along c (towards a neighbouring Pt)"}}, "mean_isomer_shift_mm_per_s": 1.92}, "ground_state": {"method": "r²SCAN", "program": "dft", "energy_above_hull_meV_per_atom": 85, "magnetic_order": "none"}, "notes_on_the_results": {"notes": ["By Löwdin's projections, Sn1's valence shell holds 1.36 s and 2.87 p electrons, of which the p orbital along the axis of Vzz holds 1.14 electrons, and the two across it 0.87 each on average; Sn2's valence shell holds 1.47 s and 2.78 p electrons, of which the p orbital along the axis of Vzz holds 1.13 electrons, and the two across it 0.82 each on average. These counts move charge from anions to cations, so they compare only between sites with like neighbours, and to about 0.03 electron. In our tests such counts followed large changes of a gradient, but not always those of about 10%. In a few test crystals an s electron was worth about +3.6 mm/s of shift, and a p electron −0.4.", "The remaining notes are on the crystal's structure and ground state.", "Another structure of this formula, one built by analogy with a form of YPtGe₂, in space group Immm, lies 8 meV per atom below the crystal."]}, "run_times": {"this_property": ["r²SCAN single point with electric field gradients (8 atoms, 2,028 k-points): 10 s on 16 vCPUs (Intel Xeon).", "r²SCAN single point with electric field gradients (8 atoms, 968 k-points): 28 s on 4 vCPUs (Intel Xeon).", "r²SCAN single point (8 atoms, 486 k-points): 26 s on 4 vCPUs (Intel Xeon).", "Together these used 6.3 vCPU-minutes."]}}